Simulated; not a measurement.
{"material": "amorphous SiO₂/largely crystalline HfO₂ with an oxide layer of 75% Y and 25% Ta", "family": "dipole layers between amorphous silica and largely crystalline hafnia", "design": {"dopant": "Y", "codopant": "Ta", "share": 25}, "added_cations_1e14_per_cm2": {"Ta": 1.81, "Y": 5.44}, "method": "Learned potentials made this structure. NEP89 quenched the two films, and PET-MAD relaxed them, and then, with every mass set to 25 u, melted the middle of the stack at 5000 K, held it at 3200 K for 4.5 ps, cooled it to 1400 K in 9 ps and then to 100 K, and relaxed it. r²SCAN at 500 eV (PAW, Γ point, dipole correction) then relaxed it for up to 12 steps, towards 0.12 eV/Å. Atoms tagged 0 stayed where the potentials put them, and those tagged 2 moved as one body. The undoped stacks' and crystalline oxides' values were calculated beforehand in the DFT code, with the same PAW files. A threshold shift is the vacuum step of a blank, which is the same stack with a layer of HfO₂, less this stack's.", "check_against_measurements": "This method missed its check: for six elements, differences between mean shifts were 0.32 V off, where 0.25 was allowed and predicting no change gives 0.44. That supports a large change's direction, and not its size. The other quantities are unchecked. Measured with Y alone, in other stacks: −0.14 V for 0.1 nm of its oxide, and −0.22 V for 0.7 nm (Zheng et al., IEEE Transactions on Electron Devices, 2022).", "limits": "There is no silicon channel, gate metal or fixed charge, and the layer was put at the interface by hand. The potentials have no explicit long-range electrostatics. PET-MAD's energies favour large dipoles more than r²SCAN's do, so it probably exaggerates differences between layers. The slab's free faces can set its gap. The melt's height is fixed by an assumed volume for each oxide, which the added thickness mostly repeats.", "note": "This is one small glass. Its step scatters from glass to glass by 0.6 to 1.2 V, depending on the layer, so only the mean of many is a prediction. A state's shares are as the DFT code divides it among the atoms, and another division would give other shares.", "zero_of_the_shifts": "The blank only adds HfO₂ to HfO₂, which should shift nothing, yet its vacuum step lies 0.26 ± 0.05 V from that of the stack with no layer, for an unknown cause. So the zero of these shifts is unsure by about that much, and those from the blank were mostly more negative than the measured ones. This layer's mean shift is negative from the blank and positive from the stack with no layer, so the calculation doesn't show which way it moves a threshold.", "threshold_shift_of_all_cells_V": {"mean": -0.205, "standard_error": 0.072, "cells": 128, "mean_from_the_stack_with_no_layer": 0.06}, "r2SCAN": {"vacuum_step_hafnia_less_silica_eV": -0.842, "slab_gap_eV": 4.239, "highest_filled_state_shares": {"Si": 0.0, "O": 0.94, "Hf": 0.03, "Ta": 0.0, "Y": 0.02}, "lowest_empty_state_shares": {"Si": 0.0, "O": 0.36, "Hf": 0.14, "Ta": 0.47, "Y": 0.02}, "threshold_shift_V": -0.406, "largest_force_left_eV_per_angstrom": 0.091, "dopants": {"Ta": {"effective_coordination_number": 5.7, "oxygen_bond_angstrom": 1.976, "share_of_its_oxygens_on_Si": 0.17, "share_of_its_oxygens_on_Hf": 0.67}, "Y": {"effective_coordination_number": 4.97, "oxygen_bond_angstrom": 2.252, "share_of_its_oxygens_on_Si": 0.44, "share_of_its_oxygens_on_Hf": 0.64}}, "Si_O_Si_bridges": 42, "oxygens_on_one_Si": 12, "O_O_bonds": 0}, "structure_from_the_learned_potentials": {"cell_angstrom": [10.5, 10.5, 29.0], "elements": "Si O O O O O O Si O Si O O Si O Si Si O O O O O O O Si O Si Si Si O Si O O Si O Si O O O Si Si O O O O O O Si Si O O O O O O Si Si O O O O O Si Si O O O O Si O Si O Si Hf O O Hf O O Hf Hf Hf O O Hf O O Hf O O O O O O Hf Hf O O Hf O O O O O O O O Hf O O Hf O O Hf Hf O O Hf O O O O O O Hf O Hf O O O Hf O O O Hf Hf Hf Hf O O O O O Hf Hf O O Ta Y Y O Ta Y Y O O Y O O O Y O O O O O O", "tags": "1110101010101110100110010101011000111110100101100001110011010011010000012111122211122211212122121112111211122212212212112221211112122121212122221111111111111111111111", "positions_angstrom": [[6.861, 5.299, 13.491], [9.387, 8.54, 11.613], [0.771, 7.97, 13.398], [4.388, 4.452, 5.941], [9.889, 10.441, 13.202], [7.135, 4.186, 5.874], [1.971, 5.562, 14.164], [8.097, 5.47, 6.25], [4.312, 0.684, 11.665], [2.338, 1.19, 5.686], [6.01, 1.182, 9.694], [5.652, 2.505, 7.319], [5.261, 8.404, 9.411], [4.631, 7.318, 10.461], [8.944, 4.565, 11.203], [0.326, 8.301, 8.311], [8.165, 7.675, 16.544], [5.387, 7.601, 7.919], [7.51, 8.94, 6.852], [6.701, 0.627, 12.806], [2.212, 7.765, 15.617], [2.685, 3.723, 7.654], [7.8, 0.941, 7.443], [0.081, 2.146, 10.606], [9.202, 10.196, 5.297], [5.122, 0.69, 13.092], [0.176, 9.542, 5.628], [1.262, 6.943, 14.579], [9.549, 5.746, 5.549], [4.403, 0.638, 10.058], [9.644, 6.038, 10.86], [5.148, 8.707, 5.657], [6.307, 1.23, 8.09], [0.181, 9.492, 7.242], [9.917, 8.852, 13.155], [9.162, 3.973, 16.535], [9.28, 8.113, 8.998], [4.137, 9.632, 9.534], [7.347, 5.068, 8.991], [5.132, 10.328, 5.913], [7.988, 4.579, 12.516], [1.743, 5.409, 5.713], [5.978, 4.854, 8.155], [10.154, 3.524, 11.422], [0.517, 6.892, 7.52], [3.442, 1.747, 9.376], [5.475, 6.121, 11.13], [0.481, 6.482, 5.946], [0.49, 7.967, 5.161], [2.345, 2.781, 5.228], [3.814, 0.568, 5.368], [6.825, 6.063, 10.161], [0.96, 8.044, 9.834], [9.979, 4.036, 20.024], [2.765, 4.144, 6.083], [6.256, 7.944, 6.588], [8.11, 3.968, 9.924], [7.772, 5.909, 14.68], [8.501, 5.274, 7.825], [4.748, 9.88, 14.051], [6.557, 0.323, 5.251], [7.849, 10.387, 6.181], [8.787, 7.006, 15.238], [6.632, 9.027, 9.967], [1.267, 0.123, 5.056], [0.944, 2.559, 9.289], [5.297, 0.058, 7.539], [2.272, 2.344, 8.399], [1.971, 1.234, 7.269], [5.749, 4.013, 6.765], [7.004, 6.656, 5.97], [9.92, 7.568, 10.394], [10.057, 2.26, 23.509], [4.729, 0.373, 19.607], [4.413, 5.527, 18.137], [0.621, 5.796, 19.802], [7.18, 3.96, 20.253], [3.66, 4.009, 23.935], [2.217, 7.507, 22.414], [4.808, 5.757, 23.502], [4.373, 2.222, 15.922], [8.448, 0.295, 16.551], [4.747, 7.618, 19.594], [10.056, 5.759, 23.517], [6.057, 5.758, 21.917], [6.099, 0.507, 23.883], [0.515, 2.253, 19.857], [1.848, 5.464, 18.099], [8.908, 7.51, 23.944], [3.068, 3.768, 16.411], [8.911, 0.516, 23.944], [2.006, 0.554, 20.282], [8.909, 4.008, 23.939], [4.806, 9.255, 23.507], [0.641, 9.187, 19.809], [0.807, 9.252, 21.932], [10.022, 0.447, 20.119], [8.6, 4.091, 18.487], [7.224, 2.406, 18.151], [0.85, 4.011, 23.882], [7.214, 7.523, 20.282], [6.079, 1.253, 15.883], [1.918, 2.355, 18.364], [3.335, 9.256, 22.12], [7.057, 9.298, 18.289], [10.344, 6.413, 15.306], [3.291, 9.491, 15.343], [8.587, 2.26, 22.12], [0.851, 0.509, 23.882], [7.473, 7.509, 22.41], [9.73, 5.887, 18.298], [3.659, 7.507, 23.934], [10.058, 9.259, 23.519], [5.791, 5.732, 19.738], [8.586, 9.261, 22.133], [3.331, 5.758, 22.118], [8.601, 0.445, 18.599], [0.814, 2.258, 21.926], [2.048, 4.072, 20.22], [7.225, 0.575, 20.236], [0.805, 5.762, 21.93], [3.338, 2.256, 22.125], [6.1, 4.014, 23.882], [5.941, 2.304, 19.698], [3.66, 0.505, 23.938], [5.873, 9.217, 19.881], [9.68, 2.164, 18.337], [5.736, 4.347, 14.157], [7.213, 5.723, 18.374], [7.474, 0.51, 22.415], [1.977, 7.449, 20.131], [8.585, 5.76, 22.129], [6.099, 7.504, 23.878], [8.521, 7.472, 18.642], [7.47, 4.011, 22.41], [3.055, 0.658, 18.544], [4.806, 2.258, 23.514], [9.957, 7.503, 20.168], [6.06, 2.264, 21.932], [9.688, 9.188, 18.368], [0.85, 7.51, 23.892], [6.06, 9.254, 21.925], [2.222, 4.007, 22.409], [2.223, 0.506, 22.411], [4.578, 8.796, 16.718], [4.527, 4.848, 11.413], [0.853, 1.363, 13.574], [3.695, 4.175, 13.26], [0.808, 4.016, 15.638], [4.468, 2.395, 18.07], [3.212, 4.05, 18.514], [3.175, 7.403, 18.031], [8.127, 2.222, 15.775], [1.951, 2.882, 13.996], [10.1, 2.259, 14.703], [7.821, 10.405, 11.063], [6.135, 6.475, 12.613], [3.23, 0.713, 16.417], [8.794, 8.269, 14.179], [6.713, 9.548, 16.119], [1.113, 1.476, 11.693], [2.089, 9.407, 18.247], [1.849, 10.497, 14.298], [4.636, 3.946, 19.968], [4.463, 2.012, 13.847], [9.34, 1.191, 10.333]]}, "structure_after_r2SCAN": {"cell_angstrom": [10.5, 10.5, 29.0], "elements": "Si O O O O O O Si O Si O O Si O Si Si O O O O O O O Si O Si Si Si O Si O O Si O Si O O O Si Si O O O O O O Si Si O O O O O O Si Si O O O O O Si Si O O O O Si O Si O Si Hf O O Hf O O Hf Hf Hf O O Hf O O Hf O O O O O O Hf Hf O O Hf O O O O O O O O Hf O O Hf O O Hf Hf O O Hf O O O O O O Hf O Hf O O O Hf O O O Hf Hf Hf Hf O O O O O Hf Hf O O Ta Y Y O Ta Y Y O O Y O O O Y O O O O O O", "tags": "1110101010101110100110010101011000111110100101100001110011010011010000012111122211122211212122121112111211122212212212112221211112122121212122221111111111111111111111", "positions_angstrom": [[7.176, 5.389, 13.577], [9.64, 8.686, 11.6], [1.163, 8.208, 13.264], [4.388, 4.452, 5.941], [10.324, 10.642, 13.207], [7.135, 4.186, 5.874], [2.449, 5.853, 14.059], [8.097, 5.47, 6.25], [4.402, 0.741, 11.654], [2.338, 1.19, 5.686], [6.03, 1.2, 9.678], [5.652, 2.505, 7.319], [5.3, 8.42, 9.406], [4.771, 7.369, 10.551], [9.058, 4.601, 11.183], [0.326, 8.301, 8.311], [8.748, 7.896, 16.45], [5.387, 7.601, 7.919], [7.51, 8.94, 6.852], [6.954, 0.766, 12.491], [2.7, 8.073, 15.468], [2.685, 3.723, 7.654], [7.8, 0.941, 7.443], [0.201, 2.183, 10.569], [9.202, 10.196, 5.297], [5.418, 0.842, 12.939], [0.176, 9.542, 5.628], [1.737, 7.24, 14.464], [9.549, 5.746, 5.549], [4.431, 0.658, 10.056], [9.743, 6.095, 10.897], [5.148, 8.707, 5.657], [6.307, 1.23, 8.09], [0.181, 9.492, 7.242], [10.29, 9.069, 13.083], [9.829, 4.31, 16.351], [9.321, 8.145, 9.062], [4.175, 9.636, 9.558], [7.364, 5.077, 8.991], [5.132, 10.328, 5.913], [8.177, 4.61, 12.545], [1.743, 5.409, 5.713], [5.978, 4.854, 8.155], [10.246, 3.542, 11.385], [0.517, 6.892, 7.52], [3.443, 1.733, 9.357], [5.662, 6.168, 11.151], [0.481, 6.482, 5.946], [0.49, 7.967, 5.161], [2.345, 2.781, 5.228], [3.814, 0.568, 5.368], [6.955, 6.155, 10.129], [1.052, 8.052, 9.783], [10.803, 4.334, 19.817], [2.765, 4.144, 6.083], [6.256, 7.944, 6.588], [8.144, 4.013, 9.954], [8.185, 6.122, 14.602], [8.501, 5.274, 7.825], [5.181, 10.054, 13.936], [6.557, 0.323, 5.251], [7.849, 10.387, 6.181], [9.259, 7.191, 15.128], [6.702, 9.046, 9.835], [1.267, 0.123, 5.056], [0.944, 2.667, 9.218], [5.297, 0.058, 7.539], [2.272, 2.344, 8.399], [1.971, 1.234, 7.269], [5.749, 4.013, 6.765], [7.004, 6.656, 5.97], [10.052, 7.614, 10.427], [10.909, 2.573, 23.281], [5.535, 0.702, 19.354], [5.191, 5.821, 17.913], [1.419, 6.105, 19.588], [7.996, 4.242, 20.042], [4.511, 4.322, 23.708], [3.068, 7.821, 22.186], [5.659, 6.07, 23.274], [5.217, 2.641, 15.686], [9.147, 0.544, 16.378], [5.545, 7.909, 19.401], [10.907, 6.072, 23.29], [6.909, 6.071, 21.689], [6.951, 0.82, 23.655], [1.297, 2.533, 19.64], [2.612, 5.776, 17.882], [9.759, 7.824, 23.716], [3.728, 4.051, 16.14], [9.762, 0.829, 23.716], [2.819, 0.852, 20.044], [9.76, 4.321, 23.711], [5.658, 9.568, 23.28], [1.464, 9.5, 19.571], [1.658, 9.566, 21.704], [10.826, 0.73, 19.903], [9.371, 4.404, 18.323], [7.956, 2.735, 17.91], [1.702, 4.324, 23.654], [8.018, 7.855, 20.08], [6.802, 1.484, 15.6], [2.678, 2.671, 18.15], [4.186, 9.569, 21.892], [7.827, 9.612, 18.106], [10.821, 6.664, 15.151], [3.823, 9.809, 15.327], [9.438, 2.574, 21.892], [1.702, 0.822, 23.654], [8.324, 7.823, 22.182], [10.498, 6.186, 18.116], [4.51, 7.82, 23.706], [10.91, 9.572, 23.291], [6.559, 6.036, 19.539], [9.437, 9.575, 21.905], [4.183, 6.071, 21.891], [9.386, 0.7, 18.394], [1.665, 2.572, 21.698], [2.884, 4.4, 19.995], [8.032, 0.894, 20.019], [1.657, 6.075, 21.702], [4.189, 2.57, 21.897], [6.952, 4.327, 23.654], [6.726, 2.613, 19.485], [4.511, 0.819, 23.71], [6.646, 9.528, 19.679], [10.429, 2.458, 18.128], [6.177, 4.408, 14.407], [7.984, 6.018, 18.211], [8.325, 0.824, 22.188], [2.799, 7.775, 19.891], [9.436, 6.074, 21.901], [6.95, 7.817, 23.65], [9.304, 7.776, 18.471], [8.322, 4.324, 22.182], [3.858, 1.002, 18.288], [5.658, 2.571, 23.287], [10.78, 7.822, 19.97], [6.912, 2.577, 21.704], [10.487, 9.471, 18.142], [1.701, 7.823, 23.664], [6.912, 9.567, 21.697], [3.073, 4.32, 22.182], [3.074, 0.82, 22.183], [5.268, 9.072, 16.558], [4.806, 4.834, 11.352], [1.326, 1.535, 13.454], [4.07, 4.407, 13.285], [1.416, 4.237, 15.5], [5.238, 2.747, 17.837], [3.976, 4.363, 18.286], [3.96, 7.692, 17.856], [8.78, 2.496, 15.7], [2.358, 3.154, 13.691], [10.706, 2.443, 14.68], [7.969, 10.394, 10.855], [6.281, 6.45, 12.686], [4.007, 1.104, 16.213], [9.16, 8.48, 14.1], [7.393, 9.808, 15.928], [1.349, 1.57, 11.547], [2.879, 9.749, 17.952], [2.406, 10.763, 14.192], [5.436, 4.249, 19.756], [4.91, 2.212, 13.692], [9.51, 1.187, 10.264]]}, "run_times": ["melt and quench of 2 cells with the learned potential PET-MAD, 64 runs (166 atoms): 3,038 to 5,411 s each on 4 vCPUs (AMD EPYC).", "r²SCAN relaxation, 128 runs (166 atoms): 117 to 782 s each on 16 vCPUs (AMD EPYC, Intel Xeon).", "HSE06 single point, 4 runs (166 atoms): 373 to 841 s each on 16 vCPUs (AMD EPYC, Intel Xeon)."]}